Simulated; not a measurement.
{"formula": "CaPtSn", "space_group": "Pnma", "property": "electric field gradients and quadrupole couplings", "method": {"name": "r²SCAN", "program": "dft", "known_error": "These runs use's own PAW data, which differ from the ground state's."}, "notes": ["The gradients are for atoms at rest. Vzz is the tensor's principal value of largest size. A coupling is the size of eQVzz/h, for the isotope's tabulated quadrupole moment Q (Stone, IAEA, INDC(NDS)-0833, 2021).", "Spin–orbit coupling is left out, which can move the gradients at and beside Pt and Sn. In our tests it moved some heavy elements' by next to nothing, and Bi's in Bi₂Se₃ by over half.", "We haven't compared a gradient at Pt with measurement, so the known error doesn't cover it."], "caution": "Some of these results are doubtful; see the notes after them.", "values": {"sites": {"Ca": {"Vzz_1e21_V_per_m2": 1.16, "asymmetry": 0.28, "isotope": "43Ca", "quadrupole_coupling_size_MHz": 1.14, "highest_NQR_line_MHz": 0.243}, "Pt": {"Vzz_1e21_V_per_m2": 19.0, "asymmetry": 0.36, "Vzz_axis": "at 86° to its shortest bond (to Sn)"}, "Sn": {"Vzz_1e21_V_per_m2": 11.1, "asymmetry": 0.36}}}, "structure": {"cell": {"a": 7.352, "b": 4.607, "c": 7.93}, "sites": [["Ca", "4c", 0.0186, 0.25, 0.187], ["Pt", "4c", 0.2909, 0.25, 0.8961], ["Sn", "4c", 0.1681, 0.25, 0.5755]], "relaxed_in": "r²SCAN", "starting_structure": "a calculated one from the Materials Project"}, "ground_state": {"method": "r²SCAN", "program": "dft", "energy_above_hull_meV_per_atom": 0, "magnetic_order": "none"}, "notes_on_the_results": {"notes": ["By Löwdin's projections in the DFT code, Pt's d orbitals hold 9.12 electrons, and dxy + dx²−y² − (dxz + dyz)/2 − dz² is −0.03, with z along the axis of Vzz. These counts move charge from anions to cations, so they compare only between sites with like neighbours, and to about 0.03 electron. A positive imbalance makes Vzz more positive, but uneven p orbitals, which aren't counted, often outweigh it.", "The gradient at Pt is what is left of large parts that cancel.", "At Ca and Sn, a coarser mesh of k-points may change the gradient by up to a quarter, or by 0.04 × 10²¹ V/m² where it is small."]}, "run_times": {"this_property": ["r²SCAN single point with electric field gradients (12 atoms, 672 k-points): 5.8 min on 4 vCPUs (Intel Xeon).", "r²SCAN single point with electric field gradients on a coarser k-mesh as a check (12 atoms, 320 k-points): 79 s on 4 vCPUs (Intel Xeon).", "r²SCAN single point (12 atoms, 320 k-points): 45 s on 4 vCPUs (AMD EPYC).", "Together these used 32 vCPU-minutes."]}}